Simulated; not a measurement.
{"formula": "TiFeAs", "space_group": "P4/nmm", "property": "electric field gradients and quadrupole couplings", "method": {"name": "r²SCAN", "program": "dft", "known_error": "In our tests on 74 crystals, none a known magnet or with a U, 83 quadrupole couplings lay typically 10% from the measured ones, but small ones can be far off, and in four salts with nearly degenerate d orbitals Fe's Mössbauer splittings were mostly 1.6 to 3 times too large."}, "notes": ["The gradients are for atoms at rest. Vzz is the tensor's principal value of largest size. A coupling is the size of eQVzz/h, for the isotope's tabulated quadrupole moment Q (Stone, IAEA, INDC(NDS)-0833, 2021).", "The gradients are those of the magnetic state, whose order, uneven filling of the orbitals or slight distortion can give a site a gradient or an asymmetry that the structure's symmetry forbids. Where it makes a site's atoms differ, the largest is given. An NQR line leaves out the hyperfine field of that order, which would split it.", "The remaining notes are on the crystal's structure and ground state.", "r²SCAN puts the magnetic metals Cr, Fe and Co too low in energy beside many of their compounds, so one that has been made can seem unstable, most of all where that element is among its competing phases.", "In square sheets of Fe in tetrahedra, r²SCAN gives moments that are too large, and often a gap. Real crystals with such sheets are mostly metals, with smaller moments or, as in FeSe and LiFeAs, no magnetic order.", "r²SCAN can give a metal moments that are too large, or that the real one lacks, and can choose the wrong order."], "caution": "Some of these results are doubtful; see the notes after them.", "values": {"sites": {"Ti": {"Vzz_1e21_V_per_m2": -2.72, "asymmetry": 0.0, "isotope": "49Ti", "quadrupole_coupling_size_MHz": 16.3, "highest_NQR_line_MHz": 3.48}, "Fe": {"Vzz_1e21_V_per_m2": 1.25, "asymmetry": 0.0}, "As": {"Vzz_1e21_V_per_m2": 3.6, "asymmetry": 0.0, "Vzz_axis": "along c (towards a neighbouring Ti)", "isotope": "75As", "quadrupole_coupling_size_MHz": 27.1, "highest_NQR_line_MHz": 13.5}}}, "structure": {"origin_choice": 2, "cell": {"a": 3.603, "c": 6.619}, "sites": [["Ti", "2c", 0.25, 0.25, 0.348], ["Fe", "2a", 0.75, 0.25, 0], ["As", "2c", 0.25, 0.25, 0.7379]], "relaxed_in": "r²SCAN", "starting_structure": "a calculated one from the Alexandria database"}, "ground_state": {"method": "r²SCAN", "program": "dft", "energy_above_hull_meV_per_atom": 26, "magnetic_order": "antiferromagnetic"}, "notes_on_the_results": {"notes": ["By Löwdin's projections, As's p orbital along the axis of Vzz holds 1.35 electrons, and the two across it 1.35 each on average. These counts move charge from anions to cations, so they compare only between sites with like neighbours, and to about 0.03 electron. In our tests an imbalance of under 0.2 electron followed the gradient poorly.", "At Ti and Fe, a coarser mesh of k-points may change the gradient by up to a quarter, or by 0.04 × 10²¹ V/m² where it is small."]}, "run_times": {"this_property": ["r²SCAN single point with electric field gradients, 2 runs (12 atoms, spin-polarised): 19 s (512 k-points) and 29 s (1,176 k-points) on 16 vCPUs (AMD EPYC).", "r²SCAN single point (12 atoms, 512 k-points, spin-polarised): 23 s on 16 vCPUs (AMD EPYC).", "Together these used 19 vCPU-minutes."]}}